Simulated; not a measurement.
{"material": "amorphous SiO₂/largely crystalline HfO₂ with an oxide layer of Nd, at 3.6×10¹⁴ cations/cm²", "family": "thinner and thicker dipole layers between amorphous silica and largely crystalline hafnia", "design": {"dopant": "Nd", "codopant": null, "share": 50, "cations": 4}, "added_cations_1e14_per_cm2": {"Nd": 3.63}, "method": "Learned potentials made this structure. NEP89 quenched the two films, and PET-MAD relaxed them, and then, with every mass set to 25 u, melted the middle of the stack at 5000 K, held it at 3200 K for 4.5 ps, cooled it to 1400 K in 9 ps and then to 100 K, and relaxed it. r²SCAN in our DFT code at 500 eV (PAW, Γ point, dipole correction) then relaxed it for up to 12 steps, towards 0.12 eV/Å. Atoms tagged 0 stayed where the potentials put them, and those tagged 2 moved as one body. The undoped stacks' and crystalline oxides' values were calculated beforehand in our DFT code, with the same PAW files. A threshold shift is the vacuum step of a blank, which is the same stack with a layer of HfO₂, less this stack's. The learned potential is poor for open 4f shells, so it melted La in place of Nd, and only the DFT relaxation tells the two apart. There Nd is trivalent, with its 4f electrons held in the core, so their levels are left out of the gap. The blank's layer has as many cations as this one. What HSE06 adds to the blank is taken from a blank with eight. No cell was tested for whether bonds still join the silica to the hafnia.", "check_against_measurements": "At this dose the method failed its check. With La, Al and Y, mean shifts from the blank were 0.165 V off, where predicting no shift gives 0.166, though the three came out in the measured order. From the stack with no layer, which wasn't the check's zero, they were 0.05 V off. The measured values were interpolated or scaled from other doses, and the other elements and quantities are unchecked at this one. No measured shift was compared for Nd.", "limits": "There is no silicon channel, gate metal or fixed charge, and the layer was put at the interface by hand. The potentials have no explicit long-range electrostatics. PET-MAD's energies favour large dipoles more than r²SCAN's do, so it probably exaggerates differences between layers. The slab's free faces can set its gap. The melt's height is fixed by an assumed volume for each oxide, which the added thickness mostly repeats.", "note": "This is one small glass. Its step scatters from glass to glass by 0.6 to 1.2 V, depending on the layer, so only the mean of many is a prediction. A state's shares are as our DFT code divides it among the atoms, and another division would give other shares.", "caution": "Some of these results are doubtful; see the notes after them.", "zero_of_the_shifts": "The blank only adds HfO₂ to HfO₂, which should shift nothing, yet its vacuum step lies 0.21 ± 0.05 V from that of the stack with no layer, for an unknown cause. So the zero of these shifts is unsure by about that much, and those from the blank were mostly more negative than the measured ones.", "threshold_shift_of_all_cells_V": {"mean": -0.3, "standard_error": 0.073, "cells": 127, "mean_from_the_stack_with_no_layer": -0.086}, "r2SCAN": {"vacuum_step_hafnia_less_silica_eV": -2.176, "slab_gap_eV": 2.869, "highest_filled_state_shares": {"O": 0.94, "Si": 0.04, "Hf": 0.0, "Nd": 0.02}, "lowest_empty_state_shares": {"O": 0.45, "Si": 0.0, "Hf": 0.55, "Nd": 0.01}, "threshold_shift_V": 1.513, "largest_force_left_eV_per_angstrom": 0.18, "dopants": {"Nd": {"effective_coordination_number": 5.79, "oxygen_bond_angstrom": 2.42, "share_of_its_oxygens_on_Si": 0.36, "share_of_its_oxygens_on_Hf": 0.76}}, "Si_O_Si_bridges": 41, "oxygens_on_one_Si": 14, "O_O_bonds": 0}, "structure_from_the_learned_potentials": {"cell_angstrom": [10.5, 10.5, 28.0], "elements": "O O O O O O O O O Si O O Si Si O Si Si Si O O O O O O O Si O O O O O Si O O O O O O O O O O Si Si Si O Si O O O Si O O O Si Si O O Si Si Si O Si O Si Si O O Si O Si Si O Hf O O Hf Hf Hf O O Hf Hf O O O O Hf O O O O Hf Hf Hf Hf Hf O O O O Hf Hf O O O Hf O Hf O O O Hf Hf O O Hf O O Hf O Hf O O O Hf Hf O O O O O O Hf O O O O O O O O O O Nd Nd O O O O O Nd Nd O", "tags": "0110111011010100010100100010011100100001110011011111110100010000010011112111221212211112112211111122211222221222112122222212122111112212221211111111111111", "positions_angstrom": [[2.528, 2.356, 7.781], [2.77, 8.81, 10.508], [8.868, 9.869, 10.984], [9.384, 2.866, 5.508], [3.896, 2.559, 14.324], [0.67, 4.712, 12.486], [7.811, 9.657, 13.612], [5.701, 1.542, 8.167], [2.96, 4.122, 11.32], [1.681, 7.749, 9.951], [9.777, 0.232, 5.778], [1.781, 6.397, 10.833], [1.121, 2.605, 8.555], [8.746, 10.386, 12.526], [4.651, 5.591, 5.239], [5.046, 5.304, 8.393], [5.757, 1.38, 6.554], [9.184, 8.952, 9.669], [10.267, 6.33, 7.594], [10.215, 0.061, 13.243], [6.161, 8.542, 7.896], [0.676, 4.146, 8.399], [4.418, 7.585, 12.197], [8.3, 8.687, 6.227], [2.06, 7.514, 8.379], [2.782, 2.344, 6.163], [4.12, 2.004, 10.312], [6.246, 7.569, 5.453], [6.214, 5.723, 7.361], [8.182, 6.425, 13.742], [0.085, 8.173, 10.018], [2.081, 5.308, 12.012], [2.756, 3.814, 5.475], [6.211, 10.37, 6.079], [6.804, 2.271, 10.484], [10.495, 1.789, 7.714], [9.468, 9.701, 8.233], [2.093, 6.323, 6.07], [4.251, 1.66, 5.941], [5.516, 8.968, 10.329], [1.417, 2.249, 10.092], [0.308, 8.007, 12.887], [6.706, 8.83, 6.399], [8.045, 3.649, 6.095], [4.214, 8.892, 11.28], [6.144, 2.973, 12.887], [3.29, 5.213, 6.057], [5.228, 5.831, 14.05], [2.304, 1.773, 12.362], [5.275, 6.575, 9.438], [5.517, 2.471, 14.268], [5.418, 3.993, 9.223], [8.284, 1.446, 12.474], [7.88, 7.909, 9.689], [1.117, 7.121, 7.108], [7.43, 2.74, 11.908], [1.428, 1.684, 5.514], [7.371, 4.934, 5.267], [9.78, 4.975, 8.36], [2.752, 2.54, 11.002], [6.162, 5.963, 5.756], [6.855, 2.518, 6.118], [9.676, 9.382, 6.662], [8.59, 4.231, 7.535], [10.389, 1.69, 6.082], [6.24, 7.912, 9.352], [3.717, 4.89, 7.588], [0.492, 8.458, 6.417], [4.09, 6.882, 13.61], [9.272, 5.333, 9.808], [5.497, 2.418, 9.527], [0.547, 9.214, 13.871], [3.533, 9.08, 22.761], [7.662, 3.392, 16.694], [1.654, 0.511, 16.898], [5.645, 0.828, 14.359], [1.784, 2.679, 22.331], [1.785, 7.928, 22.329], [3.396, 0.647, 13.575], [7.036, 6.639, 22.698], [3.569, 0.176, 19.169], [3.533, 5.264, 21.23], [5.284, 7.927, 22.33], [8.963, 9.729, 17.415], [2.022, 9.914, 14.041], [9.196, 3.598, 15.347], [0.092, 8.924, 15.407], [0.038, 0.015, 21.23], [2.615, 8.323, 17.501], [1.384, 3.442, 15.246], [0.032, 3.83, 22.754], [5.283, 9.395, 20.941], [2.078, 1.471, 18.536], [5.316, 1.022, 18.471], [6.862, 6.372, 15.044], [4.538, 8.334, 16.657], [7.018, 10.216, 15.39], [1.582, 3.288, 17.999], [0.035, 6.64, 22.697], [3.536, 1.39, 22.703], [1.785, 4.144, 20.939], [8.657, 1.063, 18.408], [5.336, 6.084, 18.645], [8.786, 9.398, 20.937], [1.786, 1.417, 20.749], [8.788, 6.669, 20.743], [8.784, 2.677, 22.324], [0.035, 9.082, 22.755], [0.222, 3.971, 16.723], [7.031, 3.828, 22.75], [5.281, 1.416, 20.743], [7.035, 1.388, 22.694], [0.498, 9.45, 17.236], [1.842, 6.836, 18.526], [5.284, 6.666, 20.746], [7.09, 10.431, 19.14], [5.282, 2.678, 22.324], [8.784, 4.147, 20.936], [8.79, 1.419, 20.741], [0.034, 5.263, 21.229], [1.787, 6.666, 20.746], [7.034, 0.012, 21.228], [0.111, 0.417, 19.01], [3.534, 3.831, 22.757], [6.621, 8.234, 15.799], [7.033, 5.264, 21.229], [3.534, 0.013, 21.235], [1.051, 5.739, 17.138], [8.519, 3.874, 12.13], [3.973, 8.034, 14.758], [3.418, 5.551, 19.111], [5.333, 10.262, 16.812], [1.787, 9.392, 20.937], [8.786, 7.93, 22.326], [3.965, 2.316, 17.756], [3.534, 6.639, 22.701], [0.035, 1.389, 22.701], [5.282, 4.145, 20.935], [4.627, 6.202, 16.752], [7.035, 9.08, 22.754], [7.108, 5.537, 19.189], [6.826, 2.402, 18.309], [7.521, 5.401, 16.644], [0.132, 7.902, 18.608], [9.428, 6.262, 11.87], [3.442, 3.997, 16.226], [5.707, 7.96, 18.358], [4.278, 10.232, 12.148], [9.348, 2.951, 17.894], [5.98, 3.336, 15.539], [2.776, 5.954, 13.331], [10.339, 2.806, 13.456], [8.157, 7.917, 18.674], [7.919, 1.234, 16.284]]}, "structure_after_r2SCAN": {"cell_angstrom": [10.5, 10.5, 28.0], "elements": "O O O O O O O O O Si O O Si Si O Si Si Si O O O O O O O Si O O O O O Si O O O O O O O O O O Si Si Si O Si O O O Si O O O Si Si O O Si Si Si O Si O Si Si O O Si O Si Si O Hf O O Hf Hf Hf O O Hf Hf O O O O Hf O O O O Hf Hf Hf Hf Hf O O O O Hf Hf O O O Hf O Hf O O O Hf Hf O O Hf O O Hf O Hf O O O Hf Hf O O O O O O Hf O O O O O O O O O O Nd Nd O O O O O Nd Nd O", "tags": "0110111011010100010100100010011100100001110011011111110100010000010011112111221212211112112211111122211222221222112122222212122111112212221211111111111111", "positions_angstrom": [[2.528, 2.356, 7.781], [2.726, 8.729, 10.549], [8.873, 9.844, 10.931], [9.384, 2.866, 5.508], [3.886, 2.391, 14.427], [0.657, 4.543, 12.448], [7.69, 9.436, 13.464], [5.701, 1.542, 8.167], [2.938, 4.004, 11.208], [1.644, 7.676, 9.956], [9.777, 0.232, 5.778], [1.715, 6.275, 10.781], [1.121, 2.605, 8.555], [8.678, 10.246, 12.49], [4.651, 5.591, 5.239], [5.046, 5.304, 8.393], [5.757, 1.38, 6.554], [9.176, 8.898, 9.638], [10.267, 6.33, 7.594], [10.128, -0.108, 13.26], [6.161, 8.542, 7.896], [0.676, 4.146, 8.399], [4.437, 7.473, 12.115], [8.3, 8.687, 6.227], [2.06, 7.514, 8.379], [2.782, 2.344, 6.163], [4.087, 1.894, 10.275], [6.246, 7.569, 5.453], [6.214, 5.723, 7.361], [8.386, 6.251, 13.801], [0.05, 8.083, 9.968], [2.056, 5.156, 11.928], [2.756, 3.814, 5.475], [6.211, 10.37, 6.079], [6.71, 2.231, 10.558], [10.495, 1.789, 7.714], [9.468, 9.701, 8.233], [2.093, 6.323, 6.07], [4.251, 1.66, 5.941], [5.479, 8.958, 10.303], [1.37, 2.157, 10.077], [0.294, 7.901, 12.622], [6.706, 8.83, 6.399], [8.045, 3.649, 6.095], [4.192, 8.816, 11.27], [6.16, 2.805, 13.07], [3.29, 5.213, 6.057], [5.401, 5.668, 13.794], [2.294, 1.678, 12.35], [5.269, 6.563, 9.438], [5.511, 2.255, 14.429], [5.386, 3.972, 9.224], [8.249, 1.321, 12.487], [7.862, 7.875, 9.68], [1.117, 7.121, 7.108], [7.362, 2.628, 11.982], [1.428, 1.684, 5.514], [7.371, 4.934, 5.267], [9.78, 4.975, 8.36], [2.721, 2.418, 10.969], [6.162, 5.963, 5.756], [6.855, 2.518, 6.118], [9.676, 9.382, 6.662], [8.59, 4.231, 7.535], [10.389, 1.69, 6.082], [6.229, 7.903, 9.347], [3.717, 4.89, 7.588], [0.492, 8.458, 6.417], [4.172, 6.638, 13.463], [9.24, 5.286, 9.8], [5.457, 2.394, 9.53], [0.53, 9.014, 13.708], [3.362, 8.199, 22.529], [7.51, 3.152, 17.07], [1.575, -0.146, 16.728], [5.576, 0.612, 14.457], [1.613, 1.798, 22.098], [1.614, 7.047, 22.096], [3.337, 0.52, 13.58], [6.865, 5.758, 22.465], [3.43, -0.612, 18.95], [3.362, 4.383, 20.998], [5.114, 7.046, 22.097], [8.843, 9.074, 17.114], [1.994, 9.705, 13.887], [8.935, 3.263, 15.395], [0.108, 8.48, 15.177], [-0.133, -0.867, 20.998], [2.491, 7.667, 17.376], [1.187, 2.743, 15.157], [-0.139, 2.948, 22.522], [5.112, 8.513, 20.709], [1.959, 0.765, 18.378], [5.177, 0.351, 18.338], [7.003, 5.893, 14.942], [4.439, 7.765, 16.567], [6.91, 9.765, 15.299], [1.405, 2.588, 17.889], [-0.136, 5.759, 22.465], [3.365, 0.508, 22.471], [1.614, 3.262, 20.707], [8.489, 0.379, 18.197], [5.178, 5.379, 18.428], [8.616, 8.517, 20.705], [1.616, 0.536, 20.517], [8.617, 5.788, 20.511], [8.613, 1.796, 22.091], [-0.136, 8.2, 22.523], [0.049, 3.339, 16.6], [6.861, 2.947, 22.518], [5.11, 0.534, 20.511], [6.865, 0.507, 22.462], [0.413, 8.796, 17.054], [1.701, 6.163, 18.336], [5.113, 5.785, 20.513], [6.953, 9.657, 18.906], [5.112, 1.797, 22.092], [8.613, 3.265, 20.704], [8.619, 0.537, 20.509], [-0.137, 4.382, 20.996], [1.616, 5.784, 20.513], [6.864, -0.869, 20.996], [-0.027, -0.358, 18.792], [3.364, 2.95, 22.524], [6.606, 7.702, 15.737], [6.863, 4.382, 20.996], [3.364, -0.868, 21.002], [1.142, 5.011, 16.888], [8.465, 3.762, 12.163], [3.952, 7.695, 14.679], [3.283, 4.771, 18.854], [5.206, 9.671, 16.662], [1.616, 8.511, 20.705], [8.615, 7.049, 22.093], [3.817, 1.676, 17.716], [3.363, 5.757, 22.468], [-0.136, 0.508, 22.468], [5.111, 3.264, 20.702], [4.445, 5.595, 16.578], [6.864, 8.198, 22.522], [6.772, 4.3, 18.839], [6.719, 1.674, 18.301], [7.725, 5.276, 16.783], [-0.038, 7.127, 18.312], [9.492, 6.104, 11.84], [3.169, 3.473, 16.372], [5.618, 7.245, 18.247], [4.272, 10.135, 12.18], [9.218, 2.367, 17.887], [5.975, 3.108, 15.732], [2.835, 5.748, 13.212], [10.225, 2.616, 13.345], [8.023, 7.254, 18.18], [7.812, 0.716, 16.233]]}, "notes_on_the_results": {"known_limit": "Where our DFT code holds a lanthanide's 4f shell in the core, it uses pslibrary's PAW files with an added f projector. That projector was set by agreement with VASP, so a repeat in VASP isn't wholly independent. "}, "run_times": ["melt and quench of 2 cells with the learned potential PET-MAD, 64 runs (154 atoms): 2,499 to 5,071 s each on 4 vCPUs (AMD EPYC, Intel Xeon).", "r²SCAN relaxation in our DFT code, 127 runs (154 atoms): 107 to 627 s each on 16 vCPUs (AMD EPYC, Intel Xeon).", "HSE06 single point in our DFT code, 4 runs (154 atoms): 523 to 857 s each on 16 vCPUs (AMD EPYC, Intel Xeon)."]}